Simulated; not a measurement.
{"formula": "Ga2Te2IBr", "space_group": "Cm", "property": "orbital make-up of the electronic states", "method": {"name": "r²SCAN+rVV10, with Löwdin's projections of the states", "program": "our DFT code", "known_error": "In our tests on 61 crystals, our DFT code and VASP agreed within 0.05 eV on a centre and 1 point on a share nine times in ten, but another choice of orbitals often changes a share by 10 to 60% of itself, and typically moves a centre by 0.1 eV, or by 0.3 for an early metal's d and 0.7 for a metal's p."}, "notes": ["Our DFT code projects the states on free atoms' orbitals, made orthogonal by Löwdin's method, and our own script averages over energy, so counts and shares are approximate.", "A shell's centre is the mean energy of the middle 80% of its filled states, over all its element's atoms, and its marks are the means around their 10% and 90% points. Its count includes its share of the bonds, so a formally empty shell has one too.", "Energies are from the valence-band top, and states are counted down to −17 eV. A shell may have gaps between its marks, so its centre is a mean and needn't be a level. Weight in a distant band can pull a mark far out, and the centre too.", "The shares of the highest filled and the lowest empty state are means over any states that are degenerate with them. Those within 0.3 eV can differ, since a flatter band nearby can outweigh that state.", "The rest of the states lies in shells that aren't named, such as most elements' outer s, or in no orbital, as between the atoms.", "These states are calculated without spin–orbit coupling, which would split Br 4p, I 5p and Te 5p.", "The remaining notes are on the crystal's structure and ground state.", "The gap in r²SCAN+rVV10 is typically 20 to 30% too narrow, by our tests.", "With spin–orbit coupling a gap in r²SCAN+rVV10 is usually too narrow, so it needn't be nearer the real one than the gap without."], "caution": "The crystal's structure or ground state is in some doubt; see the notes after the results.", "values": {"filled_shells": {"Ga 4s": {"electrons_per_atom": 1.1, "centre_eV": -6.69, "lower_mark_eV": -12.3, "upper_mark_eV": -4.2}, "Ga 4p": {"electrons_per_atom": 1.8, "centre_eV": null, "lower_mark_eV": null, "upper_mark_eV": -1.5}, "Te 5s": {"electrons_per_atom": 1.7, "centre_eV": -10.46, "lower_mark_eV": -12.0, "upper_mark_eV": -5.1}, "Te 5p": {"electrons_per_atom": 4.1, "centre_eV": -2.15, "lower_mark_eV": -5.3, "upper_mark_eV": -0.7}, "I 5p": {"electrons_per_atom": 5.2, "centre_eV": -1.68, "lower_mark_eV": -4.0, "upper_mark_eV": -0.5}, "Br 4p": {"electrons_per_atom": 5.3, "centre_eV": -2.29, "lower_mark_eV": -4.6, "upper_mark_eV": -1.2}}, "shares_within_0.3_eV_of_the_valence_band_top_percent": {"I 5p": 55, "Te 5p": 39, "Br 4p": 3, "Ga 4p": 2, "the rest": 1}, "shares_within_0.3_eV_of_the_conduction_band_bottom_percent": {"Ga 4s": 37, "Te 5p": 37, "Ga 4p": 14, "Te 5s": 3, "I 5p": 2, "Br 4p": 2, "the rest": 5}, "shares_of_the_highest_filled_state_percent": {"I 5p": 57, "Te 5p": 40, "Ga 4p": 2, "the rest": 1}, "shares_of_the_lowest_empty_state_percent": {"Te 5p": 39, "Ga 4s": 38, "Ga 4p": 11, "Te 5s": 3, "I 5p": 3, "Br 4p": 2, "the rest": 5}}, "structure": {"cell": {"a": 15.564, "b": 4.091, "c": 6.696, "beta": 95.21}, "sites": [["Ga", "2a", 0, 0, 0], ["Ga", "2a", 0.3353, 0, 0.0834], ["Te", "2a", 0.499, 0, 0.2522], ["Te", "2a", 0.8365, 0, 0.8306], ["I", "2a", 0.2252, 0, 0.3345], ["Br", "2a", 0.1019, 0, 0.7696]], "relaxed_in": "r²SCAN+rVV10", "starting_structure": "a calculated one from the Open Quantum Materials Database"}, "ground_state": {"method": "r²SCAN+rVV10", "program": "our DFT code", "energy_above_hull_meV_per_atom": 46, "magnetic_order": "none"}, "notes_on_the_results": {"notes": ["Part of Ga 4p lies far down, among the s bands, which pull its lower mark down to −12.1 eV, and can pull its centre too, which comes out at −4.85 eV, so neither is given as a value.", "The remaining notes are on the crystal's structure and ground state.", "The crystal's relaxation moved far from the starting structure."]}, "run_times": {"this_property": ["Our DFT code, r²SCAN+rVV10 single point with density of states (6 atoms, 196 k-points, 1,764-point k-mesh for the density of states): 1.9 min on 16 vCPUs (Intel Xeon)."]}}